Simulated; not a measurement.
{"formula": "CsSeO2F", "space_group": "P2_1/m", "property": "spin–orbit splittings at the band edges", "method": {"name": "r²SCAN with spin–orbit coupling", "program": "dft", "known_error": "In our tests on 11 semiconductors with no atom heavier than tellurium, r²SCAN's split-off energies were typically 5% under the measured ones (in Carrier and Wei, arXiv:cond-mat/0403409), while its gaps are usually too narrow, and its spin splittings have had only one test against measurement (Sakano et al., arXiv:1205.3005)."}, "notes": ["The bands, and so the gap, were made self-consistent with spin–orbit coupling, with no atom moved.", "The crystal has an inversion, which with time reversal keeps every level twofold, so no band's spins are split.", "Coordinates of k are in the reciprocal axes of the conventional cell.", "The remaining notes are on the crystal's structure and ground state.", "The gap in r²SCAN+rVV10 is typically 20 to 30% too narrow, by our tests."], "caution": "The crystal's structure or ground state is in some doubt; see the notes after the results.", "values": {"r²SCAN_gap_without_the_coupling_eV": 3.88, "r²SCAN_gap_with_the_coupling_eV": 3.88, "valence_top_at": "zone-boundary point k = (0.5, 0, 0)", "conduction_bottom_at": "zone-boundary point k = (0.5, 0, −0.5)", "valence_spin_splitting_meV": 0, "valence_spin_splitting_coefficient_α_eV_Å": 0, "conduction_spin_splitting_meV": 0, "conduction_spin_splitting_coefficient_α_eV_Å": 0}, "structure": {"cell": {"a": 4.773, "b": 6.403, "c": 7.66, "beta": 111.13}, "sites": [["Cs", "2e", 0.1532, 0.25, 0.323], ["Se", "2e", 0.4401, 0.25, 0.8654], ["O", "4f", 0.3811, 0.0434, 0.7301], ["F", "2e", 0.0675, 0.25, 0.8995]], "relaxed_in": "r²SCAN+rVV10", "starting_structure": "a calculated one, made by putting other elements into a structure from the Materials Project or the Crystallography Open Database and relaxing it with the learned potential PET-OMat"}, "ground_state": {"method": "r²SCAN+rVV10", "program": "dft", "energy_above_hull_meV_per_atom": 31, "magnetic_order": "none"}, "notes_on_the_results": {"notes": ["Without the coupling, neither edge is a threefold level that lies clear of the other bands, so no split-off energy is given.", "The remaining notes are on the crystal's structure and ground state.", "The crystal lies 31 meV per atom above another structure of this formula, one from our own calculations in space group Cm."]}, "run_times": {"this_property": ["r²SCAN single point, 2 runs (10 atoms): 7 s (54 k-points) and 15 s (180 k-points) on 4 vCPUs.", "r²SCAN single point with band energies (10 atoms, 54 k-points, bands at 121 k-points): 6 s on 16 vCPUs (AMD EPYC).", "r²SCAN single point with band energies, 2 runs (10 atoms, 54 k-points): 10 s (bands at 33 k-points) and 10 s (bands at 30 k-points) on 4 vCPUs.", "r²SCAN+SOC single point with band energies (10 atoms, 54 k-points, with a search for the band edges over many further k-points): 10 s on 16 vCPUs (Intel Xeon).", "Together these used 7.1 vCPU-minutes."]}}